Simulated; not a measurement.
{"formula": "BaC2", "space_group": "I4/mmm", "property": "refractive index and optical absorption", "method": {"name": "r²SCAN by independent particles, moved to HSE06's gap, without excitons, local fields, phonons or spin–orbit coupling", "program": "dft", "known_error": "In our tests on 54 crystals with direct gaps over 1.2 eV, it missed the refractive index measured below the gap by 3% on average, while Abbe numbers were about a quarter too high, and absorption near the edge was often only half the measured."}, "notes": ["Local fields, which are strong in a molecule or a molecular ion, would lower the index most along its bonds, and can halve the birefringence.", "The onsets share the error of HSE06's gap. In our tests on 150 semiconductors to which it gave 1 to 4 eV, HSE06 missed the measured gap by 0.3 eV on average, and was up to about 1 eV too narrow in ionic ones.", "Coordinates of k are in the reciprocal axes of the conventional cell.", "The remaining notes are on the crystal's structure and ground state.", "A real form can lie above another if it is made at high pressure or temperature. DFT can also misrank two forms, as r²SCAN puts rutile above anatase, and hcp Co above bcc.", "The gap in r²SCAN is typically 20 to 30% too narrow, by our tests."], "values": {"refractive_index_at_long_wavelengths": 1.84, "electronic_permittivity": 3.4, "refractive_index_at_589_nm": 1.89, "refractive_index_at_589_nm_by_polarisation": {"across c": 1.81, "along c": 2.05}, "birefringence_at_long_wavelengths": 0.206, "birefringence_at_589_nm": 0.245, "abbe_number": 23, "onset_of_direct_absorption_at_1_per_μm_eV": 3.55, "onset_above_band_gap_eV": 0.68, "onset_of_direct_absorption_at_10_per_μm_eV": 4.67, "direct_absorption_at_589_nm_per_μm": 0, "efficiency_of_an_ideal_solar_cell_0.5_μm_thick_by_direct_absorption_percent": 0.9}, "structure": {"cell": {"a": 4.378, "c": 7.243}, "sites": [["Ba", "2a", 0, 0, 0], ["C", "4e", 0, 0, 0.4134]], "relaxed_in": "r²SCAN", "starting_structure": "a calculated one from the Materials Project"}, "ground_state": {"method": "r²SCAN", "program": "dft", "energy_above_hull_meV_per_atom": 51, "magnetic_order": "none"}, "notes_on_the_results": {"notes": ["Every transition is moved up by 0.85 eV, which makes the least direct gap 3.47 eV, as in HSE06. The band gap in HSE06 is 2.87 eV, and without phonons nothing is absorbed between the two.", "The transition across r²SCAN's least direct gap, at the zone-boundary point k = (0.5, 0.5, 0), is forbidden or nearly so: its Kane energy 2|p|²/m is under 0.01 eV. The first transition at that point whose mean Kane energy is 1 eV or more lies 0.12 eV higher.", "Some polarisation reaches 1 per μm at 3.49 eV, and at 3.81 eV all of them do, a spread of 0.32 eV. By axis, it is first reached at 3.81 eV across c and 3.49 eV along c.", "Up to 10 eV, the mean ε₂, smoothed, has a peak of 6.8 at 9.4 eV.", "Sunlight (AM1.5G) offers 2.6 mA/cm² above the band gap of 2.87 eV, of which a film 500 nm thick on a mirror, with no reflection at its front, absorbs 0.4 by direct transitions. With only the radiative loss of a perfect absorber with that gap, a film's efficiency would be 0.9%. With so indirect a gap a real film also absorbs with a phonon's help, as silicon does, and could be far more efficient.", "The remaining notes are on the crystal's structure and ground state.", "Another structure of this formula, one from the Materials Project in space group C2/c, lies 6 meV per atom below the crystal."]}, "run_times": {"this_property": ["HSE06 single point with band energies (3 atoms, 128 k-points, bands at 3 k-points): 7 s on 16 vCPUs (AMD EPYC).", "r²SCAN single point with independent-particle optics, 2 runs (3 atoms, 245 k-points): 4 s (1 k-point for the optics, 12 empty bands) and 20 s (19 empty bands) on 4 vCPUs (AMD EPYC).", "Together these used 3.5 vCPU-minutes."]}}